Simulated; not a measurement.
{"formula": "ZrAuAl", "space_group": "F-43m", "property": "band gap", "method": {"name": "HSE06, without phonons or spin–orbit coupling, but for the values that name the coupling", "program": "dft", "known_error": "In our tests on 27 semiconductors to which it gave under 1 eV, HSE06 missed the measured gap by 0.2 eV on average."}, "notes": ["The change that spin–orbit coupling makes to the gap is from HSE06 made self-consistent with it.", "In our tests on 16 gaps under 4 eV, HSE06 with the coupling was 0.2 eV narrower than measured on average, and it can be 1 eV narrower in an ionic crystal."], "caution": "The crystal's structure or ground state is in some doubt; see the notes after the results.", "values": {"band_gap_eV": 0.86, "gap_type": "direct", "valence_top_at": "X", "conduction_bottom_at": "X", "least_direct_gap_eV": 0.86, "band_gap_with_spin_orbit_eV": 0.74, "least_direct_gap_with_spin_orbit_eV": 0.74}, "structure": {"cell": {"a": 6.292}, "sites": [["Zr", "4a", 0, 0, 0], ["Au", "4c", 0.25, 0.25, 0.25], ["Al", "4b", 0.5, 0.5, 0.5]], "relaxed_in": "r²SCAN", "starting_structure": "a calculated one from the Alexandria database"}, "ground_state": {"method": "r²SCAN", "program": "dft", "energy_above_hull_meV_per_atom": 28, "band_gap_eV": 0.74, "band_gap_with_spin_orbit_eV": 0.61, "magnetic_order": "none"}, "notes_on_the_results": {"notes": ["The remaining notes are on the crystal's structure and ground state.", "The crystal lies 28 meV per atom above another structure of this formula, one from Alexandria in space group Pnma."]}, "run_times": {"this_property": ["HSE06 single point with band energies (3 atoms, 6×6×6 k-mesh, bands at 2 k-points): 9 s on 16 vCPUs (Intel Xeon).", "HSE06 single point (3 atoms, 4×4×4 k-mesh): 5 s on 16 vCPUs (Intel Xeon).", "HSE06+SOC single point (3 atoms, 4×4×4 k-mesh): 15 s on 16 vCPUs (Intel Xeon).", "Together these used 7.7 vCPU-minutes."]}}